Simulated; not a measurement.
{"formula": "Pt3Ag", "space_group": "P4/mmm", "property": "optical response and colour of a metal", "method": {"name": "r²SCAN", "program": "dft", "known_error": "In our tests on 21 metals, its reflectance near 633 nm missed the measured one by 4 percentage points in the median, but by 19 to 28 in copper, TiN and AuAl₂, and in an earlier test by 38 in VN."}, "notes": ["The spectrum is that of independent particles, without local fields or spin–orbit coupling. The free electrons' damping isn't calculated, but taken as 0.1 eV. The transitions between bands are smeared by 0.1 eV, and their lifetimes, which would smooth peaks and dips, are left out.", "A reflectance is a flat surface's at normal incidence, and the colour is that of its mirror reflection in daylight. They and ε are means over polarisations. The film is free-standing and has that mean ε, and the sunlight is AM1.5G. The sphere is far smaller than the wavelength, and a value for a range is a mean over photon energy.", "r²SCAN puts the filled d bands of Ag too high, so any transitions from them begin too low, in a true metal by some tenths of an eV. These are the figures of the magnetic order that is given, and can change much with that order. The plasma energy and colour can be far off if the moments are false.", "The lowest plasmon is taken as the first energy at which ε₁ rises through zero with an ε₂ under 2, or under 5 if that zero is sharp."], "caution": "The crystal's structure or ground state is in some doubt; see the notes after the results.", "structure": {"cell": {"a": 2.773, "c": 8.186}, "sites": [["Pt", "1a", 0, 0, 0], ["Pt", "2h", 0.5, 0.5, 0.2408], ["Ag", "1b", 0, 0, 0.5]], "relaxed_in": "r²SCAN", "starting_structure": "a calculated one from the Alexandria database"}, "values": {"unscreened_plasma_energy_of_free_electrons_eV": 5.78, "least_unscreened_plasma_energy_over_polarisations_eV": 3.73, "polarisation_of_plasmon_and_onset": "across c", "lowest_plasmon_eV": null, "interband_onset_eV": null, "reflectance_percent": {"450 nm": 64, "550 nm": 70, "633 nm": 73, "650 nm": 73}, "permittivity_at_633_nm": {"ε1": -18, "ε2": 22}, "interband_ε2": {"0.5 eV": 119, "0.75 eV": 73, "1 eV": 52, "1.25 eV": 37, "1.5 eV": 32, "2 eV": 20, "3 eV": 11, "5 eV": 4.5}, "plasmonic_quality_−ε1/ε2_at_633_nm": 0.82, "colour_CIELAB": {"L*": 87, "a*": 0, "b*": 5, "C*": 5}, "sunlight_absorbed_by_an_opaque_piece_percent": 26, "daylight_through_a_10_nm_film_percent": 21, "width_of_hyperbolic_range_eV": 0.0, "absorption_of_a_small_sphere_in_water_um2_per_um3": {"400 to 700 nm": 15, "700 to 1350 nm": 2.8}, "mean_interband_ε2_from_800_to_2500_nm": 57}, "ground_state": {"method": "r²SCAN", "program": "dft", "energy_above_hull_meV_per_atom": 51, "magnetic_order": "antiferromagnetic", "kind_of_order_is_decided_in_this_method": false}, "notes_on_the_results": {"notes": ["The free electrons' plasma energy is 5.78 eV (6.6 across c and 3.7 along c). The plasmon is given for light polarised across c, where the crystal conducts best. That polarisation's ε₁ first rises through zero at 5.93 eV, but with an ε₂ of 3.7 that is too damped to count as a plasmon. With such a loss a zero counts only if its width is under a fifth of its energy, and this one's width is 2.92 eV. That polarisation has no plasmon up to 24 eV.", "For light polarised across c, the ε₂ of the transitions between bands is already over 1 at 0.3 eV, the lowest energy that is looked at, so no onset is given.", "At 633 nm, depending on the polarisation, it reflects 75% across c and 69% along c, a contrast of 6 points.", "The absorption of a small sphere of it in water has no strong, clear peak between 0.5 and 5 eV, but rises to 110 μm² per μm³ by 5 eV. The sphere's plasmon needs ε₁ near −3.5 and a small ε₂.", "From 5.94 eV to 6.23 eV, ε₁ is negative for one polarisation and positive for another. But to count as hyperbolic it has to be larger in size than ε₂ in both, and no such range is 0.05 eV wide. Within that stretch it comes nearest at 6.03 eV, where ε is 0.27 + 3.7i across c and −0.29 + 3.8i along c.", "The remaining notes are on the crystal's structure and ground state.", "Another structure of this formula, one from Alexandria in space group R-3m, lies 24 meV per atom below the crystal.", "Another structure of this formula, one from the Materials Project in space group Pm-3m, lies 7 meV per atom below the crystal.", "The magnetic order is undecided, since the lowest states are too close to rank with confidence. DFT often gives a metal weak moments that the real one lacks, so this one's may not be real.", "Spin–orbit coupling takes the ground state's density of states at the Fermi level from 1.00 to 1.29 per eV per atom. So large a change may come from a sharp peak, and is then unreliable.", "The moments vanish in a run with spin–orbit coupling, so the magnetic order that is given may exist only without it."]}, "run_times": {"this_property": ["r²SCAN single point with independent-particle optics (8 atoms, 1,734 k-points, 867-point k-mesh for the optics, 146 bands, k·p interpolation between the k-points, spin-polarised): 2.8 min on 16 vCPUs (Intel Xeon)."]}}